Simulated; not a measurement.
{"formula": "K2PtCl6", "space_group": "Fm-3m", "property": "point defect", "of": {"defect": "K vacancy"}, "method": {"name": "r²SCAN+rVV10 supercell at one k-point, searched from several starting structures in PBEsol, corrected for its size, and set against HSE06's band edges", "program": "VASP 6.6.1, with our DFT code for the band edges and the permittivity, and pydefect 0.10.1 for the correction", "known_error": "This sort of defect wasn't checked systematically, but donors' levels deeper than 0.1 eV were 0.4 eV from measured ones on average, and anion vacancies' 0.6 eV, and localised holes were up to 0.8 eV too deep; formation energies were 0.5 eV off for Schottky and Frenkel pairs, nearly all in halides, and a like calculation of neutral oxygen vacancies was 0.8 eV off."}, "notes": ["Charges from +1 to −1 were calculated, in a supercell of 54 atoms whose images lie 11.8 Å apart. There, at one mean-value k-point, away from Γ, VASP relaxed six defect structures with PBEsol, and then, with r²SCAN+rVV10, the best at each charge that the defect held. A relaxation stops, often at its first step in the second functional, once it is predicted to gain under 4 meV more in the first or 8 meV in the second, and that gain is counted. One that runs out of steps may have up to 50 meV left. The size correction (after Kumagai and Oba) uses a static permittivity of 6.7.", "In such a compound of Pt, HSE06's gap may be too wide as well as too narrow, and the levels' depths err with it. The edges' error also passes into the formation energies of charged states, and of those with a shallow or localised carrier.", "The remaining notes are on the crystal's structure and ground state.", "In our tests on compounds of Rh, Ir, Pd, Pt or Au with oxygen or a halogen, the gap in r²SCAN+rVV10 was typically 30 to 50% narrower than HSE06's, which may itself be too wide.", "With spin–orbit coupling a gap in r²SCAN+rVV10 is usually too narrow, so it needn't be nearer the real one than the gap without."], "caution": "Some of these results are doubtful; see the notes after them.", "values": {"host_band_gap_eV": 3.07, "stable_charges": [0, -1], "further_charges_may_be_stable": true, "transition_levels": [{"charges": "0/-1", "above_valence_band_eV": 0.89, "below_conduction_band_eV": 2.18, "kind": "hole localised at the defect"}], "formation_energy_with_fermi_level_at_valence_band_top_eV": {"0": 2.55, "-1": 3.44}, "formation_energy_with_fermi_level_in_mid_gap_eV": 1.91, "growth_for_these_energies": {"chemical_potentials_from_elements_at_0_K_eV": {"K": -3.44}, "in_equilibrium_with": ["elemental Pt", "solid KCl from the Materials Project"]}, "unpaired_electrons": {"0": 1, "-1": 0}}, "structure": {"cell": {"a": 9.661}, "sites": [["K", "8c", 0.25, 0.25, 0.25], ["Pt", "4a", 0, 0, 0], ["Cl", "24e", 0.2407, 0, 0]], "relaxed_in": "r²SCAN+rVV10", "starting_structure": "a measured one from the Crystallography Open Database"}, "ground_state": {"method": "r²SCAN+rVV10", "program": "our DFT code", "energy_above_hull_meV_per_atom": 0, "magnetic_order": "none"}, "notes_on_the_results": {"notes": ["Aligned by the mean electrostatic potential, HSE06's valence-band top lies 0.73 eV below r²SCAN+rVV10's, and its conduction-band bottom 0.40 eV above r²SCAN+rVV10's, whose gap is 1.93 eV with the supercell's settings. These values leave out spin–orbit coupling, which narrows the ground state's gap by 0.13 eV. Unless it is said below, a deep level stays put while those edges move, so its depth changes by that edge's shift.", "At the level (0/−1) the hole is localised on and around one Pt (one with 6 Cl neighbours). Its energy is taken from the orbital that it empties, in the distorted cell with that orbital filled, since r²SCAN would spread it out, and moves with the valence-band top from r²SCAN to HSE06. In our tests holes that spread this far over their neighbours came out 0.2 to 0.3 eV too deep in a cell of the usual size. It isn't known whether the defect can turn positive, since no starting structure put a second hole into the first one's distortion.", "At a charge of −1, its 12 nearest Cl (at first 3.42 Å away) move about 0.05 Å outwards. At a charge of 0 the defect has the localised hole. 34% of its orbital is on one Pt, with 30% in all on two Cl nearby. The Pt's 6 bonds to Cl, of 2.33 Å, change by between −0.04 and +0.01 Å.", "By these energies the crystal can't form from Cl₂ at 1000 K and 1 bar (−1.20 eV for Cl), so the growth that needs the least of that gas is taken, whether or not it is the best.", "The following capture's numbers are only for information, and aren't settled, since the carrier is loosely trapped, and in GaN such a one's emission came out 0.8 eV too low. At a charge of 0 the defect can capture an electron from the conduction-band bottom, which frees 2.18 eV. The atoms then move, by 3.8 amu^½ Å in mass-weighted distance, and give 0.39 eV to phonons, so the emission peaks at 1.79 eV. Of that relaxation, 0.27 eV is the correction for the cell's size, mostly for the ions' polarisation beyond it. The motion and its forces are only those within the cell. By the forces that set off that motion, the phonons' mean energy is 20 meV, and so the Huang–Rhys factor is 19. That makes the band 0.21 eV wide at half its height in the cold, and 0.34 eV at 300 K. The two states' parabolas cross 2.0 eV up, which is the classical barrier to capture without light. Any error in HSE06's gap passes into these energies.", "By this method a hole also traps itself in the perfect crystal, by perhaps 0.23 eV, so no more than the rest of its depth binds it to the defect.", "The remaining notes are on the crystal's structure and ground state.", "An estimate puts this formula's other structure higher. It rests on a stored DFT result in our DFT code's r²SCAN, shifted by a fit to the scale of our DFT code's r²SCAN+rVV10. Only the shift depends on a structure that a learned potential relaxed."]}, "run_times": {"this_property": ["Our DFT code, r²SCAN single point, 2 runs (9 atoms): 4 s (4×4×4 k-mesh) and 6 s (6×6×6 k-mesh) on 4 vCPUs (AMD EPYC).", "Our DFT code, r²SCAN single point with band energies, 2 runs (9 atoms, 4×4×4 k-mesh): 5 s (bands at 20 k-points) and 6 s (bands at 3 k-points) on 4 vCPUs (AMD EPYC).", "Our DFT code, HSE06 single point (9 atoms, 4×4×4 k-mesh): 14 s on 16 vCPUs (Intel Xeon).", "Our DFT code, r²SCAN single point with band energies (9 atoms, 5×5×5 k-mesh, bands at 4 k-points): 5 s on 4 vCPUs (Intel Xeon).", "Our DFT code, r²SCAN DFPT Γ-point phonons, permittivity and Born charges with their ground state (9 atoms, 4×4×4 k-mesh, further k-points of its own for the field's response): 19 s on 16 vCPUs (Intel Xeon).", "pydefect, finite-size charge corrections, 16 runs: 2 to 3 s each on 4 vCPUs, summing to 42 s.", "Its runs, timed or not, include those on the perfect crystal, and any on an element, but not those behind its hull of competing phases."]}}